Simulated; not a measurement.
{"formula": "CaZrIr2Al", "space_group": "I-4m2", "property": "Bader charges", "method": {"name": "r²SCAN, with Bader's analysis of the density", "program": "our DFT code", "known_error": "In our tests on over 100 crystals, our DFT code's and VASP's mean charges of an element differed by 0.01 e in the median, and by about 0.3 e at most, in perchlorates, where our DFT code's match a calculation with all the electrons."}, "notes": ["A Bader charge is not an oxidation state: in a salt it's usually smaller, and in an alloy it also counts how the atoms share the space.", "Our own script averages the atoms' charges, and gives any maximum of the density on a bond between two like atoms of a non-metal or metalloid to those atoms.", "Electrons between the atoms, as in an electride, count as an atom's unless the density has a maximum there.", "The values leave out spin–orbit coupling."], "values": {"mean_charges_e": {"Ca": 1.42, "Zr": 1.55, "Ir": -2.35, "Al": 1.73}, "mean_basin_volumes_Å3": {"Ca": 13.8, "Zr": 14.4, "Ir": 32.3, "Al": 8.2}}, "structure": {"cell": {"a": 4.217, "c": 11.363}, "sites": [["Ca", "2a", 0, 0, 0], ["Zr", "2c", 0, 0.5, 0.25], ["Ir", "4e", 0, 0, 0.3877], ["Al", "2d", 0, 0.5, 0.75]], "relaxed_in": "r²SCAN", "starting_structure": "a calculated one from the Alexandria database"}, "ground_state": {"method": "r²SCAN", "program": "our DFT code", "energy_above_hull_meV_per_atom": 27, "magnetic_order": "none"}, "run_times": {"this_property": ["Our DFT code, r²SCAN single point with Bader charges (5 atoms, 864 k-points): 16 s on 4 vCPUs (AMD EPYC)."]}}